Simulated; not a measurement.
{"material": "amorphous In₇₀Ga₃₀ oxide", "nominal_atomic_percent": {"Ga": 12.0, "In": 28.0, "O": 60.0}, "how_its_cells_were_made": "The learned potential PET-MAD-S 1.6 cooled 6 melts of about 100 atoms (starting temperature 3200 to 3800 K) at 73 to 210 K/ps, with its pressure corrected to DFT's, to 45% of their starting temperature, and then to 300 K in a few ps. VASP, in r²SCAN+rVV10 without spin, then relaxed each glass's atoms and volume at 0 K. Springs kept the hot anions from pairing. So fast a quench leaves more disorder than a real glass has, and the composition may really crystallise or unmix.", "cell": "Number 1 of 6. One cell's values scatter about the glass's.", "atoms_in_the_cell": {"Ga": 12, "In": 28, "O": 60}, "structure": {"method": "A learned potential's quench, last relaxed in r²SCAN+rVV10 by our DFT code.", "cubic_cell_side_angstrom": 10.802, "positions_angstrom": {"Ga": [[1.32, 0.93, 2.74], [6.54, 7.69, 3.51], [2.26, 0.04, 5.51], [5.38, 3.8, 9.25], [9.55, 4.79, 7.56], [3.5, 4.45, 4.22], [9.31, 1.65, 2.2], [2.51, 0.14, 0.23], [1.6, 8.21, 7.09], [8.78, 9.48, 1.45], [2.89, 8.01, 9.57], [8.46, 7.89, 6.62]], "In": [[4.34, 0.46, 8.87], [6.79, 1.51, 0.64], [5.16, 9.7, 6.14], [6.4, 5.31, 5.91], [8.88, 6.23, 2.65], [4.11, 6.32, 1.17], [4.71, 2.11, 6.02], [10.35, 9.28, 4.34], [7.64, 0.26, 4.37], [5.57, 9.19, 0.88], [3.33, 7.67, 4.5], [0.43, 4.08, 2.25], [10.12, 1.73, 10.11], [3.31, 5.44, 7.08], [9.56, 2.95, 4.97], [5.83, 7.07, 8.69], [9.73, 7.57, 9.65], [1.62, 2.59, 7.25], [6.44, 3.99, 2.91], [7.41, 9.94, 9.12], [0.93, 7.49, 1.73], [8.45, 4.61, 10.47], [10.23, 0.16, 7.24], [0.3, 5.75, 5.06], [1.33, 5.14, 9.98], [7.67, 2.24, 7.58], [4.52, 0.63, 2.85], [3.59, 3.13, 1.04]], "O": [[7.11, 5.99, 4.05], [10.7, 7.37, 3.64], [4.3, 5.92, 5.2], [10.28, 8.61, 0.65], [9.15, 3.35, 8.78], [1.74, 4.83, 3.75], [6.46, 10.62, 2.53], [0.04, 3.98, 6.41], [10.47, 5.84, 1.24], [3.99, 0.45, 4.81], [3.13, 3.55, 5.88], [7.77, 6.38, 9.43], [2.98, 9.16, 6.09], [9.35, 10.59, 2.99], [1.85, 6.75, 5.97], [8.91, 1.28, 5.98], [5.61, 9.51, 8.12], [6.72, 7.27, 6.75], [2.23, 4.24, 8.38], [5.55, 2.3, 8.05], [2.25, 6.79, 0.09], [3.24, 1.01, 7.19], [0.6, 1.26, 8.63], [6.86, 3.17, 10.17], [5.27, 8.6, 4.46], [0.89, 0.6, 0.95], [1.43, 10.24, 3.82], [3.64, 7.27, 8.02], [2.85, 1.96, 2.71], [4.35, 4.63, 10.52], [1.65, 3.77, 0.64], [8.45, 9.23, 5.33], [10.8, 2.17, 3.22], [3.71, 10.14, 1.45], [10.26, 5.57, 9.23], [4.7, 7.74, 10.35], [5.45, 2.36, 1.9], [1.06, 7.89, 8.79], [7.61, 4.99, 1.54], [8.95, 8.85, 8.15], [7.6, 8.92, 0.11], [0.31, 9.32, 6.32], [5.57, 3.58, 4.78], [9.77, 4.66, 3.79], [3.45, 1.62, 10.39], [9.59, 6.43, 6.52], [4.32, 4.67, 2.53], [9.66, 3.05, 0.87], [6.35, 0.66, 5.99], [8.0, 2.27, 3.4], [2.85, 9.86, 9.58], [5.59, 7.45, 2.0], [0.88, 1.2, 5.87], [2.78, 7.41, 2.59], [5.38, 5.06, 7.87], [8.17, 8.19, 2.74], [5.88, 0.1, 10.3], [8.71, 0.63, 0.69], [8.64, 0.72, 8.68], [8.03, 4.03, 6.46]]}}, "density": {"method": "The volume that VASP's r²SCAN+rVV10 gave after the learned potential's quench.", "known_error": "It was 4% from the measured density (root mean square) in 45 oxide glasses and dense films.", "g_per_cm3": 6.6}, "thermal_conductivity": {"method": "Calculated by the harmonic theory of Allen and Feldman, in r²SCAN+rVV10 without spin, by our plane-wave PAW DFT code. That relaxed the cell's atoms again at its volume, to 0.003 eV/Å, and found its force constants by perturbation theory, at 500 eV and Γ. They were interpolated to 4×4×4 wavevectors, with the long-ranged forces of the Born charges. A mode's diffusivity sums its couplings to the others by the heat flux, and we gave that sum's delta function a Gaussian's standard deviation of 1 meV, which is four spacings of the lower half of the modes. The modes have Bose–Einstein statistics, and the structure is frozen at every temperature. Anharmonicity, the long free paths of sound waves, any electrons' heat and a film's interfaces are left out.", "known_error": "It usually reads low, and it failed its check on films. For about 55 bulk oxide glasses at room temperature, it gave a median 0.8 of the measured value, and 0.65 to 1.1 for eight in ten. About a quarter of those were measured as diffusivities, which we multiplied by our own heat capacities. For 19 oxide and nitride films the median was 0.8 too, but that range was 0.5 to 1.6, and it predicted the changes between one laboratory's films no better than assuming none. In–Zn and In–Ga–Zn oxides read 0.45 to 0.75, and no oxide of Hf or Zr could be checked. Other temperatures are nearly unchecked, and the cold values can be much lower still, as Si₃N₄'s was at 100 K.", "at_300_k_w_per_m_k": 0.806, "along_x_y_and_z_at_300_k_w_per_m_k": [0.795, 0.757, 0.866], "by_temperature_w_per_m_k": {"100 K": 0.446, "150 K": 0.589, "200 K": 0.689, "250 K": 0.758, "300 K": 0.806, "400 K": 0.865, "500 K": 0.896, "600 K": 0.915}}, "dielectric_response": {"method": "Perturbation theory in r²SCAN+rVV10 by our DFT code, on a shifted 2×2×2 mesh, with the ions' part from the harmonic modes at Γ. One soft mode can dominate that part in a cell.", "known_error": "These weren't themselves checked against measurements. In 356 oxide cells both constants were a median 2% above those of a method in VASP, whose static constant erred by about 25% against measured oxides. That one was 1.6 to 1.8 times too high for five of nine films with much La or Zr, and only 0.4 to 0.6 of the four highest measured constants, those of Nb₂O₅, SrTa₂O₆, LaLuO₃ and a bismuth borate.", "electronic_dielectric_constant": 4.34, "static_dielectric_constant": 16.0, "mean_born_charges_e": {"Ga": 2.99, "In": 3.28, "O": -2.13}}, "notes_on_the_results": {"remarks": ["1 of the 6 melts showed Bragg peaks at first, and ended amorphous only when cooled again, faster."]}, "run_times": ["r²SCAN+rVV10 relaxation, perturbation theory with a field and Allen–Feldman sums in our DFT code (100 atoms): 684 s on 16 vCPUs (AMD EPYC)."]}